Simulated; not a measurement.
{"formula": "BaGa2UBr8", "space_group": "P2/m", "property": "refractive index and optical absorption", "method": {"name": "r²SCAN+U by independent particles, moved to HSE06's gap, without excitons, local fields, phonons or spin–orbit coupling", "program": "dft", "known_error": "We have no test on magnets, and in our tests on 54 other crystals with direct gaps over 1.2 eV, it missed the refractive index measured below the gap by 3% on average."}, "notes": ["In a magnet one shift for all transitions is crude, and those within an ion's own shell, which colour many such crystals, are missing. With uranium, spin–orbit coupling could lower the edge by anything from almost nothing to about 1.2 eV, and no value from this spectrum is corrected for that. If p, d or f levels of uranium form a band edge, spin–orbit coupling mixes them, which can brighten a weak or forbidden transition, though not one that parity forbids, and can shrink the spread between polarisations. r²SCAN+U misplaces the f levels of uranium, so the transitions from or to them are unreliable.", "Spin–orbit coupling, which is left out, splits a partly filled f shell, and may change the gap and this spectrum markedly.", "The onsets share the error of HSE06's gap. We have no test on such magnets, and in our tests on four magnetic dioxides of actinides HSE06 missed the measured gap by 0.3 eV on average.", "Coordinates of k are in the reciprocal axes of the conventional cell.", "The remaining notes are on the crystal's structure and ground state.", "The ground state's moments on uranium are the spins alone, without the orbital moments that spin–orbit coupling brings. The real moments on uranium, and their order, may be quite different, or they may vanish.", "In our tests on UO₂, CeO₂ and CeF₃, the gap in r²SCAN+U was about 1 to 3 eV too narrow (against the measured gaps in Chen and Kaltsoyannis, J. Phys. Chem. C 126, 11426, 2022; Lukens et al., Chemical Science, 2023; and Itoh et al., Journal of Luminescence, 2009).", "r²SCAN+U can choose the wrong magnetic order, or give one to a crystal that really has none."], "caution": "The crystal's structure or ground state is in some doubt; see the notes after the results.", "structure": {"cell": {"a": 7.177, "b": 9.234, "c": 7.067, "beta": 91.84}, "sites": [["Ba", "1a", 0, 0, 0], ["Ga", "2l", 0.5, 0.2331, 0.5], ["U", "1b", 0, 0.5, 0], ["Br", "2m", 0.2641, 0, 0.374], ["Br", "2n", 0.2103, 0.5, 0.3275], ["Br", "4o", 0.2357, 0.2794, 0.8609]], "relaxed_in": "r²SCAN+U (U = 1 eV on uranium)", "starting_structure": "a calculated one from the Alexandria database"}, "values": {"refractive_index_at_long_wavelengths": 1.89, "electronic_permittivity": 3.57, "refractive_index_at_589_nm": 1.98, "refractive_index_at_589_nm_by_polarisation": {"at 40° from c": 1.93, "along b": 1.96, "at 42° from a": 2.04}, "birefringence_at_long_wavelengths": 0.077, "birefringence_at_589_nm": 0.114, "abbe_number": null, "onset_of_direct_absorption_at_1_per_μm_eV": 2.45, "onset_above_band_gap_eV": 0.18, "onset_of_direct_absorption_at_10_per_μm_eV": 4.63, "direct_absorption_at_589_nm_per_μm": 0, "efficiency_of_an_ideal_solar_cell_0.5_μm_thick_by_direct_absorption_percent": 12.0}, "ground_state": {"method": "r²SCAN+U", "program": "dft", "energy_above_hull_meV_per_atom": 134, "magnetic_order": "ferromagnetic", "kind_of_order_is_decided_in_this_method": false}, "notes_on_the_results": {"notes": ["Every transition is moved up by 1.01 eV, which makes the least direct gap 2.27 eV, as in HSE06. That is also its band gap, to within 0.02 eV.", "The transition across r²SCAN+U's least direct gap, at the zone-boundary point k = (0.5, 0.5, 0), is forbidden or nearly so: its Kane energy 2|p|²/m is under 0.01 eV. The first transition at that point whose mean Kane energy is 1 eV or more lies 1.92 eV higher.", "Some polarisation reaches 1 per μm at 2.41 eV, and at 2.52 eV all of them do, a spread of 0.10 eV. The first polarisation lies at 28° from c and the last along b, 90° apart.", "Up to 9 eV, the mean ε₂, smoothed by 0.1 eV, has peaks of 0.42 at 2.6 eV, 0.66 at 3.8 eV and 5.7 at 6.8 eV.", "The mean index rises by 0.1078 from 656 to 486 nm, for an Abbe number of 9.1, which doesn't count, since the crystal absorbs at or near those wavelengths.", "Sunlight (AM1.5G) offers 9.5 mA/cm² above the band gap of 2.26 eV, of which a film 500 nm thick on a mirror, with no reflection at its front, absorbs 6.7. With only the radiative loss of a perfect absorber with that gap, a film's efficiency would be 12.0%.", "The remaining notes are on the crystal's structure and ground state.", "The magnetic order is undecided, since the lowest states are too close to rank with confidence. The spins lie 7.1 Å or more apart and hardly couple, so they would be paramagnetic at all but the lowest temperatures.", "The gap depends on the order: in r²SCAN+U and on the same k-points, another state, with opposed spins and no net moment, has a gap that is 0.06 eV wider."]}, "run_times": {"this_property": ["HSE06 single point with band energies, 2 runs (12 atoms, 20 k-points, bands at 8 k-points, spin-polarised): 22 to 55 min each on 16 vCPUs (Intel Xeon).", "PBEsol+U single point, 2 runs (12 atoms, 8 k-points, spin-polarised): 22 s to 4.2 min each on 4 vCPUs (Intel Xeon).", "PBEsol+U search for the lowest filling of the orbitals (12 atoms, 8 k-points, spin-polarised, light settings): 11 min on 4 vCPUs (Intel Xeon).", "r²SCAN+U single point with independent-particle optics, 2 runs (12 atoms, 112 k-points, spin-polarised): 1.9 min (1 k-point for the optics, 39 empty bands) and 16 min (96 empty bands, k·p interpolation between the k-points) on 16 vCPUs (Intel Xeon).", "Together these used 26 vCPU-hours."]}}